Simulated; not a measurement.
{"formula": "InRh4Se8", "space_group": "F-43m", "property": "relaxed structure and formation energy", "method": {"name": "r²SCAN", "program": "dft", "known_error": "On compounds other than oxides and halides in our tests, it missed measured formation enthalpies by 0.06 eV per atom and volumes by 1.6% on average. Its competing phases and elements may have used any of our builds. Put on one zero, their energies agreed within 0.13 meV per atom in nine of ten, but about one magnetic run in fifty ended in another state."}, "notes": ["A learned potential took the relaxation's first steps, and DFT finished it. No distortion of lower symmetry was looked for, except any that an order of spins or orbitals brings, so the crystal may be unstable against one.", "The hull is built from a list of measured and predicted phases of these elements, in the same method. Most of those were relaxed by a learned potential and then loosely by DFT, which in a few left the potential's cell as it was.", "In our tests the cohesive energies of 22 transition metals missed by 0.4 eV per atom on average, and a compound carries its elements' errors in proportion.", "The states at the Fermi level are averaged over about 0.1 eV.", "A label such as Se1 counts that element's sites, in the structure's order.", "Our list of phases has no other structure of this formula, so none was compared."], "values": {"formation_energy_eV_per_atom": -0.526, "energy_above_hull_meV_per_atom": 21, "cohesive_energy_eV_per_atom": 3.94, "band_gap_eV": 0.0, "states_at_fermi_level_per_eV_per_atom": 0.94, "unenhanced_sommerfeld_coefficient_mJ_per_K2_per_mol_of_atoms": 2.22, "density_g_per_cm3": 6.45, "volume_Å3_per_atom": 22.92, "magnetic_order": "none", "dimensions_of_bonding": 3, "is_polar": false, "nearest_neighbours_Å": {"Rh–Se": 2.46, "In–Se": 2.59}, "neighbours": {"In": "4 Se at 2.59 Å [InSe₄ tetrahedron]", "Rh": "6 Se (3 at 2.46 and 3 at 2.54 Å) [RhSe₆ octahedron, angles 80 to 97°]", "Se1": "3 Rh at 2.54 Å and 1 In at 2.59 Å", "Se2": "3 Rh at 2.46 Å"}, "shortest_distances_of_other_pairs_Å": {"Rh–Rh": 3.62}, "lowest_mixture_of_other_formulas": [{"formula": "Rh2Se3", "space_group": "Pbcn", "share_of_atoms": 0.577, "formation_energy_eV_per_atom": -0.512, "structure_is_from": "the Materials Project"}, {"formula": "RhSe2", "space_group": "Pnma", "share_of_atoms": 0.231, "formation_energy_eV_per_atom": -0.517, "structure_is_from": "the Materials Project"}, {"formula": "In2Se3", "space_group": "P6_1", "share_of_atoms": 0.192, "formation_energy_eV_per_atom": -0.692, "structure_is_from": "the Materials Project"}], "energy_above_that_mixture_meV_per_atom": 21}, "structure": {"cell": {"a": 10.602}, "sites": [["In", "4a", 0, 0, 0], ["Rh", "16e", 0.3794, 0.3794, 0.3794], ["Se", "16e", 0.1412, 0.1412, 0.1412], ["Se", "16e", 0.611, 0.611, 0.611]], "relaxed_in": "r²SCAN", "before_relaxation": {"source": "a calculated one from the Alexandria database", "space_group": "F-43m", "cell": {"a": 10.712}, "sites": [["In", "4a", 0, 0, 0], ["Rh", "16e", 0.3793, 0.3793, 0.3793], ["Se", "16e", 0.1423, 0.1423, 0.1423], ["Se", "16e", 0.61, 0.61, 0.61]]}}, "notes_on_the_results": {"notes": ["Through its 4 Se, In shares corners with 12 Rh. Through its 6 Se, Rh shares edges with 6 Rh, and corners with 3 In.", "The formation energy is relative to tetragonal In, fcc Rh and trigonal Se.", "The relaxed crystal is itself among the listed phases, one from Alexandria.", "No lower state came from starting with parallel or opposed spins.", "Its Fermi level lies less than 0.1 eV below a gap of about 0.6 eV, with 1 hole between them for every 13 atoms."]}, "run_times": {"relaxation_and_ground_state": ["The learned potential PET-MAD, first guess at the structure, which DFT may not use (13 atoms): 10 s on 4 vCPUs (Intel Xeon).", "r²SCAN single point, 10 runs: from 13 s (13 atoms, 5×5×5 k-mesh, light settings) to 1.7 min (26 atoms, 64 k-points, spin-polarised, light settings) on 4 vCPUs, summing to 7.3 min.", "r²SCAN relaxation (13 atoms, 5×5×5 k-mesh, 7 steps): 22 s on 4 vCPUs (AMD EPYC 9R45).", "r²SCAN single point with band energies (13 atoms, 6×6×6 k-mesh, bands at 47 k-points): 30 s on 4 vCPUs (Intel Xeon 6975P-C).", "Together these used 34 vCPU-minutes."]}}